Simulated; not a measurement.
{"formula": "GeSi2As3", "space_group": "C2/m", "property": "point defect", "of": {"defect": "N on As's site", "site": ["As", "4i", 0.3344, 0, 0.3269]}, "method": {"name": "HSE06 supercell at one k-point, with the atoms held where r²SCAN+rVV10 left them after a search in PBEsol, and corrected for its size", "program": "VASP 6.6.1, with our DFT code for the band gap and the permittivities, and pydefect 0.10.1 for the correction"}, "notes": ["Charges from +2 to −2 were calculated, in a supercell of 48 atoms whose images lie 9.8 Å apart. There, at one mean-value k-point, away from Γ, VASP relaxed 17 defect structures with PBEsol, and then, with r²SCAN+rVV10, the best at each charge that the defect held. A relaxation stops, often at its first step in the second functional, once it is predicted to gain under 4 meV more in the first or 8 meV in the second, and that gain is counted. One that runs out of steps may have up to 50 meV left. The size correction (after Kumagai and Oba) uses a static permittivity of 8.8 to 12.5 by axis. Of three sites it is on the one that is lowest at a charge of 0, by 0.71 and 0.82 eV in PBEsol. Its other charges were started only there, and on another site its levels may differ.", "VASP then ran HSE06 on one of the defect's structures and on the perfect cell, with the atoms held. Those are the states that were stable in r²SCAN or might become so, and the hybrid hasn't tested any other charge. The valence-band top is the perfect cell's highest level, moved by r²SCAN's step from its k-point to the true top, and the gap of 1.3 eV is HSE06's by our DFT code.", "An electron that might trap itself beside it wasn't sought. Only the nearest neighbours are listed, so longer bonds may be left out."], "caution": "The crystal's structure or ground state is in some doubt; see the notes after the results.", "values": {"host_band_gap_eV": 1.25, "stable_charges": [0], "transition_levels": []}, "structure": {"cell": {"a": 16.132, "b": 3.707, "c": 9.63, "beta": 105.05}, "sites": [["Ge", "4i", 0.0682, 0, 0.0923], ["Si", "4i", 0.262, 0, 0.7066], ["Si", "4i", 0.3683, 0, 0.582], ["As", "4i", 0.0388, 0, 0.3325], ["As", "4i", 0.3344, 0, 0.3269], ["As", "4i", 0.3426, 0, 0.9507]], "relaxed_in": "r²SCAN+rVV10", "starting_structure": "a calculated one from the Open Quantum Materials Database"}, "ground_state": {"method": "r²SCAN+rVV10", "program": "our DFT code", "energy_above_hull_meV_per_atom": 0, "magnetic_order": "none"}, "notes_on_the_results": {"notes": ["The defect is neutral at every Fermi level, with no level found in the gap. No positive state was found to be stable in the gap. No negative state was found to be stable in the gap.", "Counting from the valence-band top, the study from r²SCAN+rVV10's energies, in the same gap, has no level in the gap.", "At a charge of 0, it has 3 Si at 1.81 Å, where As had 3 Si at 2.38 Å, and lies 1.0 Å off the site.", "The remaining notes are on the crystal's structure and ground state.", "At its size, the gap in r²SCAN+rVV10 is typically 20 to 40% too narrow, by our tests, and can be under half the real one."], "on_the_method": {"known_error": "This sort of defect wasn't checked systematically, but donors' levels deeper than 0.1 eV were 0.3 eV from measured ones on average, and anion vacancies' 0.5 eV."}}, "run_times": {"this_property": ["Our DFT code, r²SCAN single point, 2 runs (12 atoms): 7 s (36 k-points) and 13 s (144 k-points) on 4 vCPUs (AMD EPYC).", "Our DFT code, r²SCAN single point with band energies (12 atoms, 36 k-points, bands at 90 k-points): 5 s on 16 vCPUs (AMD EPYC).", "Our DFT code, r²SCAN single point with band energies, 2 runs (12 atoms, 36 k-points): 13 s (bands at 32 k-points) and 16 s (bands at 45 k-points) on 4 vCPUs (AMD EPYC).", "Our DFT code, HSE06 single point with band energies (12 atoms, 60 k-points, bands at 4 k-points): 2.5 min on 16 vCPUs (AMD EPYC).", "Our DFT code, r²SCAN single point with band energies (12 atoms, 81 k-points, bands at 4 k-points): 12 s on 4 vCPUs (AMD EPYC).", "Our DFT code, r²SCAN DFPT Γ-point phonons, permittivity and Born charges with their ground state (12 atoms, 96 k-points, further k-points of its own for the field's response): 1.9 min on 16 vCPUs (AMD EPYC).", "pydefect, finite-size charge corrections, 12 runs: 2 to 4 s each on 4 vCPUs, summing to 29 s.", "Its runs, timed or not, include those on the perfect crystal, and the semilocal search for the defect's structures."]}}